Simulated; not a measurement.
{"formula": "Rb3PrTm2Te6", "space_group": "C2/m", "property": "refractive index and optical absorption", "method": {"name": "r²SCAN+rVV10 by independent particles, moved to HSE06's gap, without excitons, local fields, phonons or spin–orbit coupling", "program": "our DFT code", "known_error": "We have no test with 4f electrons held in the core, and in our tests on 54 other crystals with direct gaps over 1.2 eV, it missed the refractive index measured below the gap by 3% on average."}, "notes": ["If p, d or f levels of Te form a band edge, spin–orbit coupling mixes them, which can brighten a weak or forbidden transition, though not one that parity forbids. The 4f electrons of Pr and Tm are held in the core, so every transition from or to them is missing, and the real crystal can absorb light below these onsets.", "Spin–orbit coupling, which is left out, may lower the onsets.", "The onsets share the error of HSE06's gap. In our tests on six semiconductors with 4f electrons in the core, HSE06's gap was narrower than the measured one, mostly an edge of absorption, by 0.35 eV on average and by up to 0.6.", "Coordinates of k are in the reciprocal axes of the conventional cell.", "The remaining notes are on the crystal's structure and ground state.", "Pr and Tm are calculated as trivalent, with their 4f electrons held in the core, so those moments and levels are left out. Their PAW files are pslibrary's, regenerated with an added f projector that was set by agreement with VASP.", "Tm's empty 4f level may really lie below the conduction band, and narrow the gap.", "The ground state leaves out spin–orbit coupling, which may narrow its gap.", "The gap in r²SCAN+rVV10 is typically 20 to 30% too narrow, by our tests."], "structure": {"cell": {"a": 7.796, "b": 13.505, "c": 8.829, "beta": 107.15}, "sites": [["Rb", "2a", 0, 0, 0], ["Rb", "4g", 0, 0.3376, 0], ["Pr", "2d", 0, 0.5, 0.5], ["Tm", "4h", 0, 0.1672, 0.5], ["Te", "4i", 0.221, 0, 0.701], ["Te", "8j", 0.2407, 0.3271, 0.7029]], "relaxed_in": "r²SCAN+rVV10", "starting_structure": "a calculated one from the Alexandria database"}, "values": {"refractive_index_at_long_wavelengths": 2.47, "electronic_permittivity": 6.09, "refractive_index_at_589_nm": 2.76, "refractive_index_at_589_nm_by_polarisation": {"perpendicular to the ab plane": 2.56, "along b": 2.85, "along a": 2.85}, "birefringence_at_long_wavelengths": 0.157, "birefringence_at_589_nm": 0.284, "abbe_number": null, "onset_of_direct_absorption_at_1_per_μm_eV": 2.82, "onset_above_band_gap_eV": 0.87, "onset_of_direct_absorption_at_10_per_μm_eV": 2.92, "direct_absorption_at_589_nm_per_μm": 0, "efficiency_of_an_ideal_solar_cell_0.5_μm_thick_by_direct_absorption_percent": 4.7}, "ground_state": {"method": "r²SCAN+rVV10", "program": "our DFT code", "energy_above_hull_meV_per_atom": 4, "magnetic_order_without_4f_moments": "none"}, "notes_on_the_results": {"notes": ["Every transition is moved up by 0.41 eV, which makes the least direct gap 2.59 eV, as in HSE06. The band gap in HSE06 is 1.95 eV, and without phonons nothing is absorbed between the two.", "The transition across r²SCAN+rVV10's least direct gap, at a point near k = (0, 0.89, 0), is weak: its Kane energy 2|p|²/m is 0.01 eV, as a mean over polarisations. The first transition at that point whose mean Kane energy is 1 eV or more lies 0.36 eV higher.", "The polarisations' onsets lie close together: their spread, from where one reaches 1 per μm to where all do, is 0.06 eV.", "Up to 10 eV, the mean ε₂, smoothed by 0.1 eV, has peaks of 11 at 3.2 eV, 9.0 at 5.4 eV and 8.1 at 6.4 eV.", "The mean index rises by 0.3558 from 656 to 486 nm, for an Abbe number of 4.9, which doesn't count, since the crystal absorbs at or near those wavelengths.", "Sunlight (AM1.5G) offers 15.7 mA/cm² above the band gap of 1.95 eV, of which a film 500 nm thick on a mirror, with no reflection at its front, absorbs 3.2 by direct transitions. With only the radiative loss of a perfect absorber with that gap, a film's efficiency would be 4.7%. With so indirect a gap a real film also absorbs with a phonon's help, as silicon does, and could be far more efficient."]}, "run_times": {"this_property": ["Our DFT code, HSE06 single point with band energies (12 atoms, 3×3×3 k-mesh, bands at 9 k-points): 8.2 min on 16 vCPUs (Intel Xeon).", "Our DFT code, r²SCAN+rVV10 single point with independent-particle optics (12 atoms, 36 k-points, 169 bands, k·p interpolation between the k-points): 2.5 min on 4 vCPUs (Intel Xeon).", "Our DFT code, r²SCAN+rVV10 single point with independent-particle optics (12 atoms, 36 k-points, 1 k-point for the optics, 41 empty bands): 38 s on 4 vCPUs (Intel Xeon).", "Together these used 2.4 vCPU-hours."]}}